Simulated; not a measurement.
{"what": "One He atom of 25 eV hits bare W(100), along the normal, as an ion from a plasma would", "aimed_at": "point 31 of an evenly scattered sequence", "series": "Other records change one of the energy, the projectile, the angle, the aim and the surface.", "method": "Born–Oppenheimer dynamics on r²SCAN forces from plane-wave PAW DFT in VASP, at a cutoff of 400 eV, with the PAW files W_sv_GW and He_GW, one k-point off Γ, Gaussian smearing of 0.2 eV and no dipole correction. Our script moved the atoms by velocity Verlet, with a varying time step. The slab was relaxed in r²SCAN, to forces of 0.04 eV/Å, and starts at rest, with no thermal or zero-point motion. The He arrives as a neutral atom with 25 eV far from the surface, and stands for an ion that has been neutralised on its way in. The atoms at the slab's back are on weak springs, with friction and a mass of at least 16 daltons, so that they take up the shock as a deep solid would. Atoms over 3.6 Å to the side of the first contact have a weaker friction, which takes up what would have spread sideways, unless the projectile has touched them or they're off their sites. Spin-polarised states are tried as atoms come loose, but only for H and for those with two or more unpaired electrons when free, and not always for fast ones, which can be taken out from 1 Å beyond a bond's length. If a trial's state is lower, and the atom or group that gains the moment is loose, that gets the difference back as motion, having been pulled back by too high a state. Otherwise the difference is lost. Whatever comes clear of the slab is taken out of the cell, and its energy is corrected for the rest of its way by calculating it and the slab apart. The run ends 60 fs after the last atom had 1 eV or was on its way out, or at a limit of time or steps. It goes on for up to 510 fs after the hardest collision while a halogen, or a projectile heavier than He, is driven in and most of the energy is potential, since it may then rebound. If a bond has changed, an atom other than H is over 2 Å from its place, or the slab has gained or lost an atom, it's then relaxed with its back held, which is a sudden quench.", "surface": "The slab was cut from the bulk crystal, with 7 atomic layers. The lowest 2 are held at the bulk's places. The cell is narrower than the usual one, in which the electrons converged too slowly. That should matter little, since He of this energy hardly moves W. For this impact it was thickened by 1.6 Å of its crystal. The cell is W₆₄, over 80 Å², and 11.1 Å thick. Here only 8 atoms count as its back, and the rest are free. In r²SCAN its top layer relaxed into the c(2×2) zigzag, with its atoms 0.28 Å to either side of their ideal places.", "known_errors": "This is one trajectory, and no yield or mean. The first collision changes smoothly with the aim and the energy, but what leaves and what damage stays can change wholly with a shift of a few tenths of an Å, as a real surface's vibrations would bring. The surface is undamaged, where one under a plasma is soon disordered. The electrons stay in their ground state, so an ion's neutralisation energy and any heating of the electrons are left out. Along the part of its path that lies no more than 1 Å outside the slab, Lindhard and Scharff's formula puts the projectile's loss to them at 6.0 eV (24% of its energy), which is only a rough guide for so slow an atom. The usual cells' sizes and frictions were tested with the learned potential NEP89 and a ZBL repulsion, on 780 impacts of Ar at 25 to 75 eV on 13 surfaces, against cells of about 800 to 1,500 atoms, which for the amorphous ones were wider but no deeper. The projectile's fate was the same in 97%, and the energy that it kept differed by a mean 0.4% of the impact's. Where either cell lost an atom off its top, both lost as many in about 70%. The counts of broken bonds differed by 28% of their mean. In r²SCAN this method passed our check against measured scattering and trapping of noble gases on Pt and W, which doesn't test damage or sputtering. For Xe of 4 to 14 eV on Pt(111), the 89 of 96 trajectories that left at the measured angles lost a mean 47% of their energy, against 53% measured at 800 K (Rettner, Barker and Bethune, Phys. Rev. Lett. 67, 2183 (1991), read off a later replot). Their mean error was 11% of the loss, and 34% of its larger changes, of which 94% had the right sign. That met the mark that we had set beforehand. Of He atoms of 8, 15 and 25 eV on W(100), in a narrower cell of 64 atoms with the c(2×2) reconstruction, 0 of 32, 4 of 32, 9 of 32 weren't reflected, which a thin slab and a short run overstate, against 1%, 6%, 20% measured (van Gorkum and Kornelsen, Radiat. Eff. 52, 25 (1980)). That met the mark that we had set beforehand.", "depths": "Depths count down from the host's top, which is the highest atom of its own elements in the slab at rest, outside any loose molecule, and are negative above that. Bonds are judged by distance.", "first_atoms_near_the_line_of_flight_in_r²SCAN": [{"atom": "W", "depth_Å": 0.0, "off_the_line_by_Å": 0.9, "bonded_to": "9 W", "its_shortest_bond_Å": 2.49, "Bader_charge_e": -0.11}, {"atom": "W", "depth_Å": 1.5, "off_the_line_by_Å": 1.31, "bonded_to": "13 W", "its_shortest_bond_Å": 2.49, "Bader_charge_e": 0.07}, {"atom": "W", "depth_Å": 3.1, "off_the_line_by_Å": 1.12, "bonded_to": "14 W", "its_shortest_bond_Å": 2.72, "Bader_charge_e": 0.02}, {"atom": "W", "depth_Å": 4.66, "off_the_line_by_Å": 1.28, "bonded_to": "14 W", "its_shortest_bond_Å": 2.72, "Bader_charge_e": 0.03}], "outcome_in_r²SCAN": "The He hasn't left by the end, when it's 6.7 Å beneath the host's top, with 0.4 eV of kinetic energy. Once relaxed it lies 6.3 Å beneath the host's top, 1.86 Å from the nearest W. Nothing leaves within 325 fs. Once relaxed, the slab's remaining atoms are within 0.2 Å of their places, and no bond between them is broken or new.", "the_trajectory_in_r²SCAN": {"fs": 325, "steps": 327, "the_projectile's_greatest_depth_Å": 6.66, "its_closest_approaches_Å": {"W": 1.06}, "greatest_kinetic_energy_of_one_of_the_slab's_atoms_eV": {"W": {"in_the_trajectory": 1.75, "from_a_head-on_collision_of_two_free_atoms": 2.09}}, "where_the_energy_is_at_the_end_eV": {"the_motion_of_all_that_left": 0.0, "the_motion_of_all_that_stayed": 7.36, "potential_energy": 13.7, "taken_up_by_friction": 4.19, "lost_by_the_total's_error": -0.26}, "some_steps": {"columns": ["fs", "the projectile's depth, Å", "its kinetic energy, eV", "its nearest atom, Å", "the slab's kinetic energy, eV", "the potential energy, eV"], "rows": [[0.4, -3.37, 24.96, "W 3.49", 0.0, 0.04], [2.2, -2.72, 24.86, "W 2.87", 0.0, 0.14], [4.1, -2.07, 24.62, "W 2.26", 0.0, 0.38], [6.0, -1.42, 23.64, "W 1.68", 0.0, 1.35], [8.1, -0.78, 15.84, "W 1.21", 0.03, 9.15], [10.5, -0.29, 17.12, "W 1.35", 0.45, 7.36], [12.7, 0.01, 16.69, "W 1.37", 0.6, 7.71], [15.1, 0.29, 16.72, "W 1.42", 0.75, 7.51], [40.7, 1.0, 1.54, "W 1.06", 3.82, 19.88], [47.9, 2.34, 11.07, "W 1.50", 5.16, 8.96], [96.4, 5.27, 4.74, "W 1.62", 4.81, 15.65], [191.6, 5.3, 1.75, "W 1.73", 7.36, 14.85], [311.8, 6.47, 0.07, "W 1.69", 7.64, 13.64]]}}, "the_hardest_collision": {"about": "The step with the greatest force on the projectile, before anything had left. Its potential energy counts from the slab at rest and the projectile far away, and is a single point in each method on r²SCAN's structures. ", "fs": 40.7, "depth_Å": 1.0, "nearest_atom": "W", "distance_Å": 1.06, "r²SCAN_force_eV_per_Å": 72.0, "the_projectile's_kinetic_energy_eV": 1.54, "potential_energy_eV": {"r²SCAN": 19.88, "r²SCAN+rVV10": 19.83, "PBEsol": 19.29, "RPBE": 20.37}, "the_methods'_spread": "1.08 eV, which is 4% of the impact's energy"}, "afterwards": {"about": "The slab was relaxed in r²SCAN to forces of 0.03 eV/Å, which can leave a few tenths of an eV of strain. The lasting energy is that of this slab over the untouched slab's and the free projectile's. The other methods' are single points on r²SCAN's structures. One k-point couples the damage to its periodic images, so each method's value includes -0.01 eV, by which a shifted 2×2 mesh changes r²SCAN's on the same structures.", "lasting_energy_eV (negative is downhill)": {"r²SCAN": 6.23, "r²SCAN+rVV10": 6.2, "PBEsol": 5.85, "RPBE": 6.52}, "methods_on_its_sign": "they agree", "the_projectile's_place": "-3.18 2.91 -6.29"}, "starting_structure": {"about": "36 atoms at and beneath the first contact, relaxed in r²SCAN. All places are in Cartesian Å, with x and y from the aim, and z from the host's top. The line of flight crosses x = y = 0 at z = 2.00.", "cell": [[0.0, 8.942, 0.0], [-8.942, -4.471, 0.0], [0.0, 0.0, 25.1]], "atoms": ["W -0.47 -0.77 0.00", "W 1.80 0.91 0.00", "W -2.67 0.91 0.00", "W -0.46 3.70 0.00", "W 1.80 -3.56 0.00", "W 4.00 -0.76 0.00", "W -2.67 -3.56 0.00", "W -4.94 -0.76 0.00", "W -0.45 1.23 -1.50", "W 1.79 -1.08 -1.50", "W -2.68 -1.08 -1.50", "W -0.45 -3.24 -1.50", "W 1.79 3.39 -1.50", "W 4.02 1.23 -1.50", "W -2.68 3.39 -1.50", "W -4.92 1.23 -1.50", "W -0.45 -1.03 -3.10", "W 1.79 1.18 -3.10", "W -2.68 1.18 -3.10", "W -0.45 3.44 -3.10", "W 1.79 -3.29 -3.10", "W 4.02 -1.03 -3.10", "W -2.68 -3.29 -3.10", "W -4.92 -1.03 -3.10", "W -0.45 1.20 -4.66", "W 1.79 -1.04 -4.66", "W -2.68 -1.04 -4.66", "W -0.45 -3.27 -4.66", "W 1.79 3.43 -4.66", "W 4.02 1.20 -4.66", "W -2.68 3.43 -4.66", "W -4.92 1.20 -4.66", "W -0.44 -1.04 -6.27", "W 1.79 1.20 -6.27", "W -2.68 1.20 -6.27", "W -0.44 3.43 -6.27"]}, "run_times": ["r²SCAN relaxation in VASP, 3 runs (64 atoms): 2,251 to 3,655 s each on 32 vCPUs (AMD EPYC).", "single points of a free atom or molecule in VASP, in several spin states (r²SCAN) (1 atoms): 33 s on 16 vCPUs (AMD EPYC).", "a leg of a r²SCAN trajectory in VASP, 3 runs (65 atoms): 2,639 to 12,136 s each on 32 vCPUs (AMD EPYC, Intel Xeon).", "single points in VASP (r²SCAN, r²SCAN+rVV10, PBEsol, RPBE), 3 runs (64 to 65 atoms): 1,292 to 1,918 s each on 32 vCPUs (Intel Xeon).", "single points of a free atom or molecule in VASP, in several spin states (r²SCAN, r²SCAN+rVV10, PBEsol, RPBE) (1 atoms): 79 s on 16 vCPUs (AMD EPYC).", "r²SCAN relaxation in VASP, after an impact (65 atoms): 2,479 s on 32 vCPUs (AMD EPYC).", "single point in VASP (r²SCAN), 2 runs (64 to 65 atoms): 1,323 to 1,356 s each on 32 vCPUs (AMD EPYC, Intel Xeon).", "r²SCAN single point in VASP, with Bader's charges by critic2 (64 atoms): 726 s on 32 vCPUs (Intel Xeon)."]}